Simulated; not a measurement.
{"formula": "ZnBr2", "space_group": "I4_1/acd", "property": "point defect", "of": {"defect": "interstitial Br"}, "method": {"name": "HSE06 supercell at one k-point, with the atoms held where r²SCAN+rVV10 left them after a search in PBEsol, and corrected for its size", "program": "VASP 6.6.1, with our DFT code for the band gap and the permittivities, and pydefect 0.10.1 for the correction"}, "notes": ["Charges from +1 to −1 were calculated, in a supercell of 48 atoms whose images lie 11.2 Å apart. There, at one mean-value k-point, away from Γ, VASP relaxed eleven defect structures with PBEsol, and then, with r²SCAN+rVV10, the best at each charge that the defect held. A relaxation stops, often at its first step in the second functional, once it is predicted to gain under 4 meV more in the first or 8 meV in the second, and that gain is counted. One that runs out of steps may have up to 50 meV left. The size correction (after Kumagai and Oba) uses a static permittivity of 4.9 to 5.4 by axis.", "Each charge's spin was chosen at a k-point that splits degenerate levels, and in PBEsol unless another came close there, so a higher one may be the true one. Only its likeliest places were calculated, so a lower one may have been missed. Only the nearest neighbours are listed, so longer bonds may be left out.", "The remaining notes are on the crystal's structure and ground state.", "The gap of a halide in r²SCAN+rVV10 is typically 25 to 35% too narrow, by our tests."], "caution": "Some of these results are doubtful; see the notes after them.", "values": {"host_band_gap_eV": 4.51, "stable_charges": [1, 0, -1], "transition_levels": [{"charges": "+1/0", "above_valence_band_eV": 1.92, "below_conduction_band_eV": 2.59}, {"charges": "0/-1", "above_valence_band_eV": 2.13, "below_conduction_band_eV": 2.39}]}, "structure": {"origin_choice": 2, "cell": {"a": 11.204, "c": 21.837}, "sites": [["Zn", "32g", 0.1159, 0.1244, 0.3128], ["Br", "16d", 0, 0.25, 0.0042], ["Br", "16e", 0.2429, 0, 0.25], ["Br", "32g", 0.0082, -0.0015, 0.8755]], "relaxed_in": "r²SCAN+rVV10", "starting_structure": "a measured one from the Crystallography Open Database"}, "ground_state": {"method": "r²SCAN+rVV10", "program": "our DFT code", "energy_above_hull_meV_per_atom": 0, "magnetic_order": "none"}, "notes_on_the_results": {"notes": ["VASP then ran HSE06 on three of the defect's structures and on the perfect cell, with the atoms held. Those are the states that were stable in r²SCAN or might become so, and the hybrid hasn't tested any other charge. The valence-band top is the perfect cell's highest level, moved by r²SCAN's step from its k-point to the true top, and the gap of 4.5 eV is HSE06's by our DFT code.", "As the Fermi level rises through the gap, the defect's charge goes from +1 to 0, then −1. (+1/0) lies 1.92 eV above the valence-band top and 2.59 eV below the conduction-band bottom. (0/−1) lies 2.13 eV above the valence-band top and 2.39 eV below the conduction-band bottom.", "Counting from the valence-band top, the study from r²SCAN+rVV10's energies, in the same gap, has (+1/0) at 1.83 eV; (0/−1) at 2.12 eV.", "At a charge of −1, it has 2 Zn at 2.45 Å, and one Br atom has moved 0.9 Å away from it. At a charge of 0, with one unpaired electron and 85% of the atoms' spin on two Br, it has 1 Zn at 2.47 Å and 2 Br at 2.78 to 3.01 Å, and one Br atom has moved 1.2 Å away from it. At a charge of +1, it has 2 Br at 2.53 Å, and 2 Br atoms have moved 0.6 to 0.7 Å away from it.", "The charge 0 is stable by only 0.10 eV, which is within this method's error, so it may not be stable at all. HSE06 often makes so wide a gap too narrow, by a few tenths of an eV or, in the widest, by over 2 eV, so levels may lie further from one edge or both than is given, and one just inside the true gap may be missed.", "Another form of this crystal is 1 meV per atom lower, so this one may be unstable to a distortion that this supercell can't hold."], "on_the_method": {"known_error": "This sort of defect wasn't checked systematically, but donors' levels deeper than 0.1 eV were 0.3 eV from measured ones on average, and anion vacancies' 0.5 eV."}}, "run_times": {"this_property": ["Our DFT code, r²SCAN single point (48 atoms, 2×2×2 k-mesh): 24 s on 4 vCPUs (AMD EPYC).", "Our DFT code, r²SCAN single point (48 atoms, 32 k-points): 14 s on 16 vCPUs (AMD EPYC).", "Our DFT code, r²SCAN single point with band energies, 3 runs (48 atoms): from 7 s (2×2×2 k-mesh, bands at 3 k-points) to 24 s (2×2×2 k-mesh, bands at 20 k-points) on 16 vCPUs (AMD EPYC), summing to 40 s.", "Our DFT code, HSE06 single point (48 atoms, 9 k-points): 2.9 min on 32 vCPUs (Intel Xeon).", "Our DFT code, r²SCAN DFPT Γ-point phonons, permittivity and Born charges with their ground state (48 atoms, 2×2×2 k-mesh, further k-points of its own for the field's response): 82 s on 16 vCPUs (AMD EPYC).", "pydefect, finite-size charge corrections, 13 runs: 2 s each on 4 vCPUs (AMD EPYC), summing to 26 s.", "Its runs, timed or not, include those on the perfect crystal, and the semilocal search for the defect's structures."]}}